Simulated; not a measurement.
{"formula": "Ca2Rh3ZnGa4", "space_group": "P-4m2", "property": "plasma frequency and Fermi velocity", "method": {"name": "r²SCAN", "program": "The DFT code and BoltzTraP2 26.3.1", "known_error": "In our tests on 28 metals, its plasma frequencies missed the measured ones by 13% in the median and were mostly too high, most of all in the magnets Fe and FeSn, at 1.7 and 2.6 times the measured."}, "notes": ["BoltzTraP2 interpolated the bands from 276 irreducible k-points. The sums over the Fermi surface are at 300 K, without spin–orbit coupling. The plasma frequency is Drude's, unscreened. All electrons are taken to have one mean free path λ, which isn't calculated. Correlations that make electrons heavier are left out."], "structure": {"cell": {"a": 4.112, "c": 10.701}, "sites": [["Ca", "2g", 0, 0.5, 0.2561], ["Rh", "1a", 0, 0, 0], ["Rh", "2g", 0, 0.5, 0.6325], ["Zn", "1b", 0.5, 0.5, 0], ["Ga", "1c", 0.5, 0.5, 0.5], ["Ga", "1d", 0, 0, 0.5], ["Ga", "2g", 0, 0.5, 0.8638]], "relaxed_in": "r²SCAN", "starting_structure": "a calculated one from the Alexandria database"}, "values": {"plasma_frequency_eV": 4.66, "rms_fermi_velocity_1e5_m_per_s": 5.61, "resistivity_times_mean_free_path_1e-16_ohm_m2": 13.4, "lowest_plasma_frequency_eV": 3.86, "highest_plasma_frequency_eV": 5.01, "resistivity_times_mean_free_path_along_best_axis_1e-16_ohm_m2": 11.3, "resistivity_times_mean_free_path_along_worst_axis_1e-16_ohm_m2": 21.1}, "ground_state": {"method": "r²SCAN", "program": "dft", "energy_above_hull_meV_per_atom": 57, "magnetic_order": "none"}, "notes_on_the_results": {"notes": ["The plasma frequency is 5.01 eV in the ab plane and 3.86 along c, with a root mean square of 4.66. On their own k-mesh, these sums have 0.48 states per eV and atom at the Fermi level.", "The resistivity times λ is 11.3 × 10⁻¹⁶ Ω m² in the ab plane and 21.1 along c, with a harmonic mean of 13.4."]}, "run_times": {"this_property": ["r²SCAN single point with band energies (10 atoms, 256 k-points, bands at 50 k-points): 31 s on 4 vCPUs (AMD EPYC).", "r²SCAN single point with band energies, 4 runs (10 atoms, 256 k-points): from 11 s (bands at 276 k-points) to 30 s (bands at 320 k-points) on 16 vCPUs (AMD EPYC), summing to 81 s.", "BoltzTraP2, band interpolation and Boltzmann transport, 3 runs (10 atoms, 10 bands): from 5 s (50 irreducible k-points) to 6 s (276 irreducible k-points) on 4 vCPUs (Intel Xeon), summing to 16 s.", "Together these used 25 vCPU-minutes."]}}